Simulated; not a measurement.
{"formula": "KClO3", "space_group": "Pnma", "property": "infrared spectrum", "method": {"name": "r²SCAN, from the harmonic vibrations at Γ and the Born charges", "program": "dft", "known_error": "In our tests of r²SCAN on 200 measured infrared and Raman lines of 41 crystals, half of the frequencies were within 1.6% and nine in ten within 7%, soft ones worst, but no intensity was compared with a measurement."}, "notes": ["By symmetry, the optical modes are 9Ag + 6B1g + 9B2g + 6B3g, seen in Raman spectra alone; 8B1u + 5B2u + 8B3u, seen in infrared spectra alone; and 6Au, seen in neither.", "Only a few kinds of bond are examined in naming a mode's motion, so it may also stretch others.", "The lines are at their harmonic, transverse frequencies. Stability away from Γ wasn't calculated. Intensities are areas, averaged over directions and for a mole of the formula as it's written. A relative one has the largest as 100, and is null where symmetry forbids the line. Brackets give the direction of the field that is absorbed. Only the main shares of the kinetic energy are given.", "The remaining notes are on the crystal's structure and ground state.", "The gap in r²SCAN is typically 20 to 30% too narrow, by our tests."], "values": {"infrared_active_lines": 21, "strongest_line_cm-1": 963, "its_intensity_km_per_mol": 614, "total_intensity_km_per_mol": 1485, "highest_polar_longitudinal_frequency_cm-1": 1043, "lines": [{"frequency_cm-1": 36, "symmetry": "Au", "relative_intensity": null, "raman_active": false, "kinetic_energy": "O 44%, Cl 35%, K 21%", "motion": "shifts ClO₃ groups"}, {"frequency_cm-1": 42, "symmetry": "B3u (∥ a)", "relative_intensity": 0, "raman_active": false, "kinetic_energy": "O 39%, Cl 32%, K 29%", "motion": "shifts ClO₃ groups"}, {"frequency_cm-1": 43, "symmetry": "Ag", "relative_intensity": null, "raman_active": true, "kinetic_energy": "O 39%, K 31%, Cl 30%", "motion": "shifts ClO₃ groups"}, {"frequency_cm-1": 46, "symmetry": "B3g", "relative_intensity": null, "raman_active": true, "kinetic_energy": "K 39%, O 34%, Cl 27%", "motion": "shifts ClO₃ groups"}, {"frequency_cm-1": 57, "symmetry": "B3g", "relative_intensity": null, "raman_active": true, "kinetic_energy": "O 82%", "motion": "turns ClO₃ groups"}, {"frequency_cm-1": 57, "symmetry": "B1g", "relative_intensity": null, "raman_active": true, "kinetic_energy": "O 42%, Cl 39%, K 19%", "motion": "shifts ClO₃ groups"}, {"frequency_cm-1": 58, "symmetry": "B2g", "relative_intensity": null, "raman_active": true, "kinetic_energy": "O 39%, K 32%, Cl 30%", "motion": "shifts ClO₃ groups"}, {"frequency_cm-1": 77, "symmetry": "B2g", "relative_intensity": null, "raman_active": true, "kinetic_energy": "O 43%, Cl 35%, K 22%"}, {"frequency_cm-1": 82, "symmetry": "B2u (∥ b)", "relative_intensity": 1, "raman_active": false, "kinetic_energy": "O 78%, K 15%", "motion": "turns ClO₃ groups"}, {"frequency_cm-1": 83, "symmetry": "B1g", "relative_intensity": null, "raman_active": true, "kinetic_energy": "O 83%, K 17%", "motion": "turns ClO₃ groups"}, {"frequency_cm-1": 87, "symmetry": "Ag", "relative_intensity": null, "raman_active": true, "kinetic_energy": "O 38%, Cl 35%, K 27%", "motion": "shifts ClO₃ groups"}, {"frequency_cm-1": 92, "symmetry": "B1u (∥ c)", "relative_intensity": 0, "raman_active": false, "kinetic_energy": "O 50%, Cl 35%", "motion": "shifts ClO₃ groups"}, {"frequency_cm-1": 96, "symmetry": "Au", "relative_intensity": null, "raman_active": false, "kinetic_energy": "O 86%", "motion": "turns ClO₃ groups"}, {"frequency_cm-1": 105, "symmetry": "Ag", "relative_intensity": null, "raman_active": true, "kinetic_energy": "O 60%, K 25%", "motion": "turns ClO₃ groups"}, {"frequency_cm-1": 112, "symmetry": "B1u (∥ c)", "relative_intensity": 0, "raman_active": false, "kinetic_energy": "K 44%, O 40%, Cl 16%"}, {"frequency_cm-1": 116, "symmetry": "B2g", "relative_intensity": null, "raman_active": true, "kinetic_energy": "O 66%, K 21%"}, {"frequency_cm-1": 125, "symmetry": "Au", "relative_intensity": null, "raman_active": false, "kinetic_energy": "O 67%, K 32%"}, {"frequency_cm-1": 126, "symmetry": "B1g", "relative_intensity": null, "raman_active": true, "kinetic_energy": "O 61%, K 37%"}, {"frequency_cm-1": 128, "symmetry": "B2u (∥ b)", "relative_intensity": 2, "raman_active": false, "kinetic_energy": "O 95%", "motion": "turns ClO₃ groups"}, {"frequency_cm-1": 128, "symmetry": "B3u (∥ a)", "relative_intensity": 4, "raman_active": false, "kinetic_energy": "K 57%, O 32%"}, {"frequency_cm-1": 131, "symmetry": "Au", "relative_intensity": null, "raman_active": false, "kinetic_energy": "O 55%, K 32%", "motion": "turns ClO₃ groups"}, {"frequency_cm-1": 132, "symmetry": "B3g", "relative_intensity": null, "raman_active": true, "kinetic_energy": "O 72%, K 27%"}, {"frequency_cm-1": 133, "symmetry": "B3u (∥ a)", "relative_intensity": 5, "raman_active": false, "kinetic_energy": "K 49%, O 34%, Cl 17%"}, {"frequency_cm-1": 134, "symmetry": "B2u (∥ b)", "relative_intensity": 8, "raman_active": false, "kinetic_energy": "K 51%, O 40%"}, {"frequency_cm-1": 135, "symmetry": "B1u (∥ c)", "relative_intensity": 5, "raman_active": false, "kinetic_energy": "K 70%, O 17%"}, {"frequency_cm-1": 137, "symmetry": "Ag", "relative_intensity": null, "raman_active": true, "kinetic_energy": "K 71%, O 19%"}, {"frequency_cm-1": 137, "symmetry": "B1g", "relative_intensity": null, "raman_active": true, "kinetic_energy": "O 65%, K 27%", "motion": "turns ClO₃ groups"}, {"frequency_cm-1": 141, "symmetry": "B3g", "relative_intensity": null, "raman_active": true, "kinetic_energy": "O 64%, K 27%", "motion": "turns ClO₃ groups"}, {"frequency_cm-1": 148, "symmetry": "B2g", "relative_intensity": null, "raman_active": true, "kinetic_energy": "K 71%, O 20%"}, {"frequency_cm-1": 155, "symmetry": "Ag", "relative_intensity": null, "raman_active": true, "kinetic_energy": "O 51%, K 45%"}, {"frequency_cm-1": 164, "symmetry": "B2g", "relative_intensity": null, "raman_active": true, "kinetic_energy": "K 54%, O 38%"}, {"frequency_cm-1": 169, "symmetry": "B3u (∥ a)", "relative_intensity": 0, "raman_active": false, "kinetic_energy": "O 65%, K 33%"}, {"frequency_cm-1": 176, "symmetry": "B1u (∥ c)", "relative_intensity": 4, "raman_active": false, "kinetic_energy": "O 61%, K 39%"}, {"frequency_cm-1": 481, "symmetry": "B3g", "relative_intensity": null, "raman_active": true, "kinetic_energy": "O 87%", "motion": "bends ClO₃ groups"}, {"frequency_cm-1": 481, "symmetry": "B1g", "relative_intensity": null, "raman_active": true, "kinetic_energy": "O 88%", "motion": "bends ClO₃ groups"}, {"frequency_cm-1": 481, "symmetry": "B2u (∥ b)", "relative_intensity": 4, "raman_active": false, "kinetic_energy": "O 87%", "motion": "bends ClO₃ groups"}, {"frequency_cm-1": 482, "symmetry": "Au", "relative_intensity": null, "raman_active": false, "kinetic_energy": "O 87%", "motion": "bends ClO₃ groups"}, {"frequency_cm-1": 483, "symmetry": "Ag", "relative_intensity": null, "raman_active": true, "kinetic_energy": "O 88%", "motion": "bends ClO₃ groups"}, {"frequency_cm-1": 484, "symmetry": "B1u (∥ c)", "relative_intensity": 2, "raman_active": false, "kinetic_energy": "O 88%", "motion": "bends ClO₃ groups"}, {"frequency_cm-1": 486, "symmetry": "B3u (∥ a)", "relative_intensity": 2, "raman_active": false, "kinetic_energy": "O 87%", "motion": "bends ClO₃ groups"}, {"frequency_cm-1": 487, "symmetry": "B2g", "relative_intensity": null, "raman_active": true, "kinetic_energy": "O 88%", "motion": "bends ClO₃ groups"}, {"frequency_cm-1": 614, "symmetry": "B3u (∥ a)", "relative_intensity": 4, "raman_active": false, "kinetic_energy": "O 69%, Cl 31%", "motion": "bends ClO₃ groups"}, {"frequency_cm-1": 616, "symmetry": "Ag", "relative_intensity": null, "raman_active": true, "kinetic_energy": "O 70%, Cl 30%", "motion": "bends ClO₃ groups"}, {"frequency_cm-1": 617, "symmetry": "B1u (∥ c)", "relative_intensity": 4, "raman_active": false, "kinetic_energy": "O 70%, Cl 30%", "motion": "bends ClO₃ groups"}, {"frequency_cm-1": 618, "symmetry": "B2g", "relative_intensity": null, "raman_active": true, "kinetic_energy": "O 70%, Cl 30%", "motion": "bends ClO₃ groups"}, {"frequency_cm-1": 947, "symmetry": "B1u (∥ c)", "relative_intensity": 22, "raman_active": false, "kinetic_energy": "O 72%, Cl 28%", "motion": "stretches Cl–O"}, {"frequency_cm-1": 947, "symmetry": "B3u (∥ a)", "relative_intensity": 0, "raman_active": false, "kinetic_energy": "O 73%, Cl 27%", "motion": "stretches Cl–O symmetrically"}, {"frequency_cm-1": 949, "symmetry": "Ag", "relative_intensity": null, "raman_active": true, "kinetic_energy": "O 73%, Cl 27%", "motion": "stretches Cl–O symmetrically"}, {"frequency_cm-1": 950, "symmetry": "B2g", "relative_intensity": null, "raman_active": true, "kinetic_energy": "O 73%, Cl 27%", "motion": "stretches Cl–O symmetrically"}, {"frequency_cm-1": 963, "symmetry": "B2u (∥ b)", "relative_intensity": 100, "raman_active": false, "kinetic_energy": "O 61%, Cl 39%", "motion": "stretches Cl–O antisymmetrically"}, {"frequency_cm-1": 969, "symmetry": "B3g", "relative_intensity": null, "raman_active": true, "kinetic_energy": "O 61%, Cl 39%", "motion": "stretches Cl–O antisymmetrically"}, {"frequency_cm-1": 973, "symmetry": "B3u (∥ a)", "relative_intensity": 38, "raman_active": false, "kinetic_energy": "O 62%, Cl 38%", "motion": "stretches Cl–O antisymmetrically"}, {"frequency_cm-1": 982, "symmetry": "Au", "relative_intensity": null, "raman_active": false, "kinetic_energy": "O 61%, Cl 39%", "motion": "stretches Cl–O antisymmetrically"}, {"frequency_cm-1": 983, "symmetry": "Ag", "relative_intensity": null, "raman_active": true, "kinetic_energy": "O 63%, Cl 37%", "motion": "stretches Cl–O antisymmetrically"}, {"frequency_cm-1": 986, "symmetry": "B2g", "relative_intensity": null, "raman_active": true, "kinetic_energy": "O 63%, Cl 37%", "motion": "stretches Cl–O antisymmetrically"}, {"frequency_cm-1": 988, "symmetry": "B1g", "relative_intensity": null, "raman_active": true, "kinetic_energy": "O 61%, Cl 39%", "motion": "stretches Cl–O antisymmetrically"}, {"frequency_cm-1": 1006, "symmetry": "B1u (∥ c)", "relative_intensity": 37, "raman_active": false, "kinetic_energy": "O 63%, Cl 37%", "motion": "stretches Cl–O antisymmetrically"}]}, "structure": {"cell": {"a": 13.143, "b": 5.571, "c": 4.654}, "sites": [["K", "4c", 0.1447, 0.25, 0.0177], ["Cl", "4c", 0.4129, 0.25, 0.9738], ["O", "4c", 0.4409, 0.25, 0.6631], ["O", "8d", 0.1527, 0.5351, 0.5212]], "relaxed_in": "r²SCAN", "starting_structure": "a calculated one from the Materials Project"}, "ground_state": {"method": "r²SCAN", "program": "dft", "energy_above_hull_meV_per_atom": 105, "magnetic_order": "none"}, "notes_on_the_results": {"notes": ["The Born charges, as means over directions and each element's atoms, are 1.20 for K, 2.17 for Cl and −1.12 for O. A line's dipole needn't follow from the mean Born charges, since their principal values run from 1.00 to 2.85 for Cl and from −2.03 to −0.58 for O."]}, "run_times": {"this_property": ["r²SCAN DFPT Γ-point phonons, permittivity and Born charges with their ground state (20 atoms, 24 k-points, further k-points of its own for the field's response): 47 s on 16 vCPUs (Intel Xeon)."]}}